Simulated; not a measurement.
{"formula": "Y6RuBi2", "space_group": "P-62m", "property": "electric field gradients and quadrupole couplings", "method": {"name": "r²SCAN+rVV10", "program": "dft", "known_error": "In our tests on 74 crystals, none a known magnet or with a U, 83 quadrupole couplings lay typically 10% from the measured ones, but small ones can be far off, and in four salts with nearly degenerate d orbitals Fe's Mössbauer splittings were mostly 1.6 to 3 times too large."}, "notes": ["The gradients are for atoms at rest. Vzz is the tensor's principal value of largest size. A coupling is the size of eQVzz/h, for the isotope's tabulated quadrupole moment Q (Stone, IAEA, INDC(NDS)-0833, 2021, and for Bi arXiv:2503.19488). A site's number counts its element's sites in the structure's order. The gradients are calculated with harder PAW data than usual, which can change the gradients at elements other than Bi by about a tenth.", "Spin–orbit coupling is left out, which can move the gradients at and beside Bi. In our tests it moved some heavy elements' by next to nothing, and Bi's in Bi₂Se₃ by over half."], "caution": "Some of these results are doubtful; see the notes after them.", "structure": {"cell": {"a": 8.338, "c": 4.179}, "sites": [["Y", "3f", 0.3968, 0, 0], ["Y", "3g", 0.7644, 0, 0.5], ["Ru", "1a", 0, 0, 0], ["Bi", "2d", "1/3", "2/3", 0.5]], "relaxed_in": "r²SCAN+rVV10", "starting_structure": "a calculated one from the Open Quantum Materials Database"}, "values": {"sites": {"Y1": {"Vzz_1e21_V_per_m2": -3.37, "asymmetry": 0.58}, "Y2": {"Vzz_1e21_V_per_m2": 5.05, "asymmetry": 0.94}, "Ru": {"Vzz_1e21_V_per_m2": 7.68, "asymmetry": 0.0, "isotope": "101Ru", "quadrupole_coupling_size_MHz": 85.5, "highest_NQR_line_MHz": 25.6}, "Bi": {"Vzz_1e21_V_per_m2": -6.51, "asymmetry": 0.0, "Vzz_axis": "along c", "isotope": "209Bi", "quadrupole_coupling_size_MHz": 66.5, "highest_NQR_line_MHz": 11.1}}}, "ground_state": {"method": "r²SCAN+rVV10", "program": "dft", "energy_above_hull_meV_per_atom": 7, "magnetic_order": "ferromagnetic"}, "notes_on_the_results": {"notes": ["The run for the nuclei lost most of the crystal's weak moments, so its values aren't those of the magnetic state.", "At Y1, Y2 and Ru, a coarser mesh of k-points may change the gradient by up to a quarter, or by 0.04 × 10²¹ V/m² where it is small.", "Where the asymmetry is near 1, Vzz's sign and axis say little.", "The remaining notes are on the crystal's structure and ground state.", "DFT often gives a metal weak moments that the real one lacks, so this one's may not be real."]}, "run_times": {"this_property": ["r²SCAN+rVV10 single point with electric field gradients, 2 runs (9 atoms, spin-polarised, 800 eV cutoff): 5.9 min (960 k-points) and 11 min (2,000 k-points) on 16 vCPUs (AMD EPYC).", "r²SCAN+rVV10 single point, 2 runs (9 atoms, 432 k-points, spin-polarised): 86 to 87 s each on 16 vCPUs (AMD EPYC).", "Together these used 5.2 vCPU-hours."]}}